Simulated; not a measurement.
{"formula": "In2SnTe2", "space_group": "C2/m", "property": "optical response and colour of a metal", "method": {"name": "r²SCAN+rVV10", "program": "dft", "known_error": "In our tests on 21 metals, its reflectance near 633 nm missed the measured one by 4 percentage points in the median, but by 19 to 28 in copper, TiN and AuAl₂, and in an earlier test by 38 in VN."}, "notes": ["The spectrum is that of independent particles, without local fields or spin–orbit coupling. The free electrons' damping isn't calculated, but taken as 0.1 eV. The transitions between bands are smeared by 0.1 eV, and their lifetimes, which would smooth peaks and dips, are left out.", "A reflectance is a flat surface's at normal incidence, and the colour is that of its mirror reflection in daylight. They and ε are means over polarisations. The film is free-standing and has that mean ε, and the sunlight is AM1.5G. The sphere is far smaller than the wavelength, and a value for a range is a mean over photon energy."], "caution": "The crystal's structure or ground state is in some doubt; see the notes after the results.", "values": {"unscreened_plasma_energy_of_free_electrons_eV": null, "polarisation_of_plasmon_and_onset": "none, as they are those of the mean ε", "lowest_plasmon_eV": null, "interband_onset_eV": null, "reflectance_percent": {"450 nm": 62, "550 nm": 63, "633 nm": 63, "650 nm": 63}, "permittivity_at_633_nm": {"ε1": 1.7, "ε2": 36}, "interband_ε2": {"0.5 eV": 13, "0.75 eV": 18, "1 eV": 31, "1.25 eV": 36, "1.5 eV": 39, "2 eV": 35, "3 eV": 16, "5 eV": 5.3}, "colour_CIELAB": {"L*": 83, "a*": 0, "b*": 0, "C*": 1}, "sunlight_absorbed_by_an_opaque_piece_percent": 39, "daylight_through_a_10_nm_film_percent": 14, "width_of_hyperbolic_range_eV": 0.0, "absorption_of_a_small_sphere_in_water_um2_per_um3": {"400 to 700 nm": 11, "700 to 1350 nm": 2.4}, "mean_interband_ε2_from_800_to_2500_nm": 29}, "structure": {"cell": {"a": 16.243, "b": 4.611, "c": 9.177, "beta": 106.69}, "sites": [["In", "4i", 0.0102, 0, 0.2581], ["In", "4i", 0.3493, 0, 0.678], ["Sn", "4i", 0.3484, 0, 0.1782], ["Te", "4i", 0.1577, 0, 0.5866], ["Te", "4i", 0.1607, 0, 0.0719]], "relaxed_in": "r²SCAN+rVV10", "starting_structure": "a calculated one from the Alexandria database"}, "ground_state": {"method": "r²SCAN+rVV10", "program": "dft", "energy_above_hull_meV_per_atom": 167, "magnetic_order": "none"}, "notes_on_the_results": {"notes": ["In this method it is a semimetal, whose few free carriers depend on how the Fermi level is smeared. Their plasma energy comes out about 0.5 eV (0.5 perpendicular to the bc plane, 0.5 along b and 0.3 along c), which is too rough to count as a value, and the plasmon gets none either.", "Up to 8 eV, the mean ε₂ of the transitions between bands has a local peak of 40 at 1.7 eV. It is already over 1 at 0.3 eV, the lowest energy that is looked at, so no onset is given.", "At 633 nm, by axis, ε is −6.8 + 32i along b, 4.8 + 40i at 33° from c and 7.1 + 36i at 16° from a. Depending on the polarisation, the reflectance runs from 60 to 65%, a contrast of 5 points.", "The absorption of a small sphere of it in water has no strong, clear peak between 0.5 and 5 eV, but rises to 99 μm² per μm³ by 5 eV. The sphere's plasmon needs ε₁ near −3.5 and a small ε₂.", "From 1.70 eV to 2.34 eV, ε₁ is negative for one polarisation and positive for another. But to count as hyperbolic it has to be larger in size than ε₂ in both, and no such range is 0.05 eV wide. Within that stretch it comes nearest at 1.95 eV, where ε is −6.7 + 33i along b and 7.4 + 36i at 15° from a.", "The remaining notes are on the crystal's structure and ground state.", "The ground state's bands, in r²SCAN+rVV10, touch or overlap only slightly, and that functional can close a real gap."]}, "run_times": {"this_property": ["r²SCAN+rVV10 single point with independent-particle optics (10 atoms, 108 k-points, 160 bands, k·p interpolation between the k-points): 2.0 min on 4 vCPUs (AMD EPYC)."]}}